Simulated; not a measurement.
{"formula": "Ba2Ca", "space_group": "Pnma", "property": "relaxed structure and formation energy", "method": {"name": "r²SCAN", "program": "dft", "known_error": "On alloys and other crystals with few anions or none in our tests, it missed measured formation enthalpies by 0.05 eV per atom and volumes by 1.5% on average. Its competing phases and elements may have used any of our builds. Put on one zero, their energies agreed within 0.13 meV per atom in nine of ten, but about one magnetic run in fifty ended in another state."}, "notes": ["DFT took every step of the relaxation. No distortion of lower symmetry was looked for, except any that an order of spins or orbitals brings, so the crystal may be unstable against one.", "The hull is built from a list of measured and predicted phases of these elements, in the same method. Most of those were relaxed by a learned potential and then loosely by DFT, which in a few left the potential's cell as it was.", "The states at the Fermi level are averaged over about 0.1 eV.", "A label such as Ba1 counts that element's sites, in the structure's order.", "The formation energy is relative to bcc Ba and fcc Ca."], "caution": "Some of these results are doubtful; see the notes after them.", "structure": {"cell": {"a": 8.316, "b": 6.72, "c": 12.313}, "sites": [["Ba", "4c", 0.2132, 0.25, 0.2551], ["Ba", "4c", 0.094, 0.25, 0.5886], ["Ca", "4c", 0.0878, 0.25, 0.9337]], "relaxed_in": "r²SCAN", "before_relaxation": {"source": "a calculated one from the Alexandria database", "space_group": "Pnma", "cell": {"a": 8.422, "b": 6.371, "c": 12.59}, "sites": [["Ba", "4c", 0.0942, 0.25, 0.2414], ["Ba", "4c", 0.1464, 0.25, 0.5801], ["Ca", "4c", 0.1412, 0.25, 0.9163]]}}, "values": {"formation_energy_eV_per_atom": 0.029, "energy_above_hull_meV_per_atom": 29, "cohesive_energy_eV_per_atom": 2.02, "band_gap_eV": 0.0, "states_at_fermi_level_per_eV_per_atom": 0.98, "unenhanced_sommerfeld_coefficient_mJ_per_K2_per_mol_of_atoms": 2.31, "density_g_per_cm3": 3.04, "volume_Å3_per_atom": 57.35, "magnetic_order": "antiferromagnetic", "kind_of_order_is_decided_in_this_method": false, "net_moment_μB_per_formula_unit": 0.0, "dimensions_of_bonding": 3, "is_polar": false, "nearest_neighbours_Å": {"Ca–Ca": 4.01, "Ba–Ca": 4.09}, "neighbours": {"Ba1": "5 Ca (1 at 4.09, 2 at 4.34 and 2 at 4.79 Å) and 7 Ba at 4.16 to 4.64 Å", "Ba2": "5 Ca at 4.12 to 4.68 Å and 7 Ba at 4.22 to 4.64 Å", "Ca": "2 Ca at 4.01 Å and 10 Ba at 4.09 to 4.79 Å"}, "lowest_mixture_of_other_formulas": [{"formula": "Ba", "share_of_atoms": 0.667}, {"formula": "Ca", "share_of_atoms": 0.333}], "energy_above_that_mixture_meV_per_atom": 29, "lower_form_from_a_second_start": {"space_group": "Pnma", "cell": {"a": 8.636, "b": 6.275, "c": 12.948}, "sites": [["Ba", "4c", 0.1255, 0.25, 0.2468], ["Ba", "4c", 0.1325, 0.25, 0.5833], ["Ca", "4c", 0.1266, 0.25, 0.9205]]}}, "notes_on_the_results": {"notes": ["Its moments are too faint for the states to be ranked, so the kind of order isn't decided.", "The crystal's relaxation moved far from the starting structure.", "Started from a learned potential's guess instead, DFT relaxes the crystal into another form, with space group Pnma and 58.47 Å³ per atom, which is 13 meV per atom lower. That form is antiferromagnetic, with moments of up to 0.17 μB within atomic spheres.", "Neighbours in that form: Ba1 has 5 Ca (1 at 4.22, 2 at 4.39 and 2 at 4.41 Å) and 7 Ba (4 at 4.32, 1 at 4.36 and 2 at 4.43 Å) [cuboctahedron]. Ba2 has 5 Ca (1 at 4.27, 2 at 4.31 and 2 at 4.37 Å) and 7 Ba at 4.32 to 4.44 Å [cuboctahedron]. Ca has 10 Ba at 4.22 to 4.41 Å and 2 Ca at 4.34 Å [cuboctahedron].", "The other values and the later notes are of the crystal, and not of that form.", "Another structure of this formula, one from Alexandria in space group I4/mmm, lies 14 meV per atom below the crystal. That structure has a formation energy of 0.015 eV per atom and 58.8 Å³ per atom, and is listed with 3 atoms in its primitive cell. On its own mesh of k-points, that structure's gap is zero in r²SCAN.", "Only some starts reach its moments, and DFT often gives such a metal moments that the real one lacks, so this one's may not be real."]}, "run_times": {"relaxation_and_ground_state": ["The learned potential PET-MAD, first guess at the structure, which DFT may not use (12 atoms): 13 s on 4 vCPUs (AMD EPYC).", "r²SCAN single point, 23 runs (12 atoms): from 19 s (72 k-points, light settings) to 5.2 min (48 k-points, spin-polarised, light settings) on 4 vCPUs (Intel Xeon), summing to 56 min.", "r²SCAN single point, 16 runs (spin-polarised, light settings): from 20 s (12 atoms, 72 k-points) to 2.6 min (24 atoms, 24 k-points) on 16 vCPUs, summing to 18 min.", "r²SCAN relaxation, 19 runs: from 16 s (12 atoms, 36 k-points, 5 steps) to 9.8 min (24 atoms, 45 k-points, spin-polarised, 10 steps) on 16 vCPUs, summing to 56 min.", "r²SCAN single point with band energies (12 atoms, 120 k-points, bands at 87 k-points, spin-polarised): 4.2 min on 16 vCPUs (Intel Xeon).", "Together these used 25 vCPU-hours."]}}